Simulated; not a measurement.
{"formula": "In2AsP", "space_group": "I-42d", "property": "point defect", "of": {"defect": "interstitial H"}, "method": {"name": "HSE06 supercell at one k-point, with the atoms held where r²SCAN+rVV10 left them after a search in PBEsol, and corrected for its size", "program": "VASP 6.6.1, with our DFT code for the band gap and the permittivities, and pydefect 0.10.1 for the correction", "known_error": "Hydrogen's levels were 0.09 eV from measured ones on average in eight semiconductors."}, "notes": ["Charges from +1 to −1 were calculated, in a supercell of 48 atoms whose images lie 11.2 Å apart. There, at one mean-value k-point, away from Γ, VASP relaxed twelve defect structures with PBEsol, and then, with r²SCAN+rVV10, the best at each charge that the defect held. A relaxation stops, often at its first step in the second functional, once it is predicted to gain under 4 meV more in the first or 8 meV in the second, and that gain is counted. One that runs out of steps may have up to 50 meV left. The size correction (after Kumagai and Oba) uses a static permittivity of 13.9.", "Only its likeliest places were calculated, so a lower one may have been missed. Only the nearest neighbours are listed, so longer bonds may be left out.", "A shallow level's depth isn't the hybrid's own, since the model takes its mass and permittivity from the study in r²SCAN."], "caution": "The crystal's structure or ground state is in some doubt; see the notes after the results.", "structure": {"cell": {"a": 5.984, "c": 11.958}, "sites": [["In", "8d", 0.2606, 0.25, 0.125], ["As", "4a", 0, 0, 0], ["P", "4b", 0, 0, 0.5]], "relaxed_in": "r²SCAN+rVV10", "starting_structure": "a calculated one from the Alexandria database"}, "values": {"host_band_gap_eV": 0.91, "stable_charges": [1, 0], "transition_levels": [{"charges": "+1/0", "above_valence_band_eV": 0.91, "below_conduction_band_eV": 0.0, "kind": "shallow donor"}]}, "ground_state": {"method": "r²SCAN+rVV10", "program": "our DFT code", "energy_above_hull_meV_per_atom": 2, "magnetic_order": "none"}, "notes_on_the_results": {"notes": ["VASP then ran HSE06 on three of the defect's structures and on the perfect cell, with the atoms held. Those are the states that were stable in r²SCAN or might become so, and the hybrid hasn't tested any other charge. The valence-band top is the perfect cell's highest level, moved by r²SCAN's step from its k-point to the true top, and the gap of 0.9 eV is HSE06's by our DFT code.", "As the Fermi level rises through the gap, the defect's charge goes from +1 to 0. (+1/0) is shallow: no deeper state of its electron was found, and a hydrogen-like model with a calculated band mass of 0.069 free-electron masses binds it by under 0.01 eV. No negative state was found to be stable in the gap (though the crossing (+1/−1) lies only 0.26 eV inside the conduction band).", "Counting from the valence-band top, the study from r²SCAN+rVV10's energies, in the same gap, has (+1/0) shallow, under 0.01 eV from the conduction-band bottom by a hydrogen-like model.", "At a charge of +1, it has 1 P at 1.41 Å.", "The remaining notes are on the crystal's structure and ground state.", "At its size, the gap in r²SCAN+rVV10 is typically 20 to 40% too narrow, by our tests, and can be under half the real one."]}, "run_times": {"this_property": ["Our DFT code, r²SCAN single point, 2 runs (8 atoms): 8 s (75 k-points) and 11 s (200 k-points) on 4 vCPUs (AMD EPYC).", "Our DFT code, r²SCAN single point with band energies, 3 runs (8 atoms): from 8 s (147 k-points, bands at 3 k-points) to 22 s (147 k-points, bands at 70 k-points) on 4 vCPUs (AMD EPYC), summing to 42 s.", "Our DFT code, HSE06 single point (8 atoms, 75 k-points): 27 s on 16 vCPUs (AMD EPYC).", "Our DFT code, r²SCAN DFPT Γ-point phonons, permittivity and Born charges with their ground state (8 atoms, 200 k-points, further k-points of its own for the field's response): 44 s on 16 vCPUs (AMD EPYC).", "pydefect, finite-size charge corrections, 16 runs: 2 to 3 s each on 4 vCPUs, summing to 33 s.", "Its runs, timed or not, include those on the perfect crystal, and the semilocal search for the defect's structures."]}}